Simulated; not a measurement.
{"formula": "Te3Cl2", "space_group": "P2_1/c", "property": "orbital make-up of the electronic states", "method": {"name": "r²SCAN+rVV10, with Löwdin's projections of the states", "program": "our DFT code", "known_error": "In our tests on 61 crystals, our DFT code and VASP agreed within 0.05 eV on a centre and 1 point on a share nine times in ten, but another choice of orbitals often changes a share by 10 to 60% of itself, and typically moves a centre by 0.1 eV, or by 0.3 for an early metal's d and 0.7 for a metal's p."}, "notes": ["Our DFT code projects the states on free atoms' orbitals, made orthogonal by Löwdin's method, and our own script averages over energy, so counts and shares are approximate.", "A shell's centre is the mean energy of the middle 80% of its filled states, over all its element's atoms, and its marks are the means around their 10% and 90% points. Its count includes its share of the bonds, so a formally empty shell has one too.", "Energies are from the valence-band top, and states are counted down to −17 eV. A shell may have gaps between its marks, so its centre is a mean and needn't be a level. Weight in a distant band can pull a mark far out, and the centre too.", "The shares of the highest filled and the lowest empty state are means over any states that are degenerate with them. Those within 0.3 eV can differ, since a flatter band nearby can outweigh that state.", "The rest of the states lies in shells that aren't named, such as most elements' outer s, or in no orbital, as between the atoms.", "These states are calculated without spin–orbit coupling, which would split Te 5p.", "The remaining notes are on the crystal's structure and ground state.", "The gap in r²SCAN+rVV10 is typically 20 to 30% too narrow, by our tests."], "values": {"filled_shells": {"Te 5s": {"electrons_per_atom": 1.9, "centre_eV": -10.9, "lower_mark_eV": -13.4, "upper_mark_eV": -5.7}, "Te 5p": {"electrons_per_atom": 3.7, "centre_eV": -2.81, "lower_mark_eV": null, "upper_mark_eV": -0.4}, "Cl 3p": {"electrons_per_atom": 5.5, "centre_eV": -2.74, "lower_mark_eV": -5.0, "upper_mark_eV": -1.5}}, "shares_within_0.3_eV_of_the_valence_band_top_percent": {"Te 5p": 85, "Cl 3p": 11, "Te 5s": 2, "the rest": 2}, "shares_within_0.3_eV_of_the_conduction_band_bottom_percent": {"Te 5p": 87, "Cl 3p": 5, "Te 5s": 4, "the rest": 4}, "shares_of_the_highest_filled_state_percent": {"Te 5p": 85, "Cl 3p": 9, "Te 5s": 4, "the rest": 2}, "shares_of_the_lowest_empty_state_percent": {"Te 5p": 87, "Cl 3p": 5, "Te 5s": 4, "the rest": 5}}, "structure": {"cell": {"a": 7.111, "b": 8.686, "c": 11.315, "beta": 117.98}, "sites": [["Te", "4e", 0.0096, 0.2462, 0.415], ["Te", "4e", 0.3005, 0.6595, 0.3547], ["Te", "4e", 0.3063, 0.1469, 0.8295], ["Cl", "4e", 0.2188, 0.5128, 0.6683], ["Cl", "4e", 0.2432, 0.0094, 0.4857]], "relaxed_in": "r²SCAN+rVV10", "starting_structure": "a measured one from the Crystallography Open Database"}, "ground_state": {"method": "r²SCAN+rVV10", "program": "our DFT code", "energy_above_hull_meV_per_atom": 0, "magnetic_order": "none"}, "notes_on_the_results": {"notes": ["Part of Te 5p lies far down, among the s bands, which pull its lower mark down to −7.1 eV, so that isn't given as a value."]}, "run_times": {"this_property": ["Our DFT code, r²SCAN+rVV10 single point with density of states (20 atoms, 36 k-points, 336-point k-mesh for the density of states): 64 s on 16 vCPUs (AMD EPYC)."]}}